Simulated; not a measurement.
{"formula": "Li2Fe2NpO6", "space_group": "C2/m", "property": "refractive index and optical absorption", "method": {"name": "r²SCAN+U by independent particles, moved to HSE06's gap, without excitons, local fields, phonons or spin–orbit coupling", "program": "dft", "known_error": "We have no test on magnets, and in our tests on 54 other crystals with direct gaps over 1.2 eV, it missed the refractive index measured below the gap by 3% on average."}, "notes": ["In a magnet one shift for all transitions is crude, and those within an ion's own shell, which colour many such crystals, are missing. With Np, spin–orbit coupling could lower the edge by anything from almost nothing to about 1.2 eV, and no value from this spectrum is corrected for that. If p, d or f levels of Np form a band edge, spin–orbit coupling mixes them, which can brighten a weak or forbidden transition, though not one that parity forbids. r²SCAN+U misplaces the f levels of Np, so the transitions from or to them are unreliable.", "Spin–orbit coupling, which is left out, splits a partly filled f shell, and may change the gap and this spectrum markedly.", "The onsets share the error of HSE06's gap. We have no test on such magnets, and in our tests on four magnetic dioxides of actinides HSE06 missed the measured gap by 0.3 eV on average.", "The remaining notes are on the crystal's structure and ground state.", "A partly filled 5f shell has several states in r²SCAN, and a calculation can end in one that is up to 0.1 eV per atom above the lowest, with another gap and another ranking of the magnetic orders.", "The ground state's moments on neptunium are the spins alone, without the orbital moments that spin–orbit coupling brings. The real moments on neptunium, and their order, may be quite different, or they may vanish.", "r²SCAN puts the filled 5f levels of neptunium too high and the empty ones too low, so the real gap may be much wider than r²SCAN's, as it was by 1.5 to 2 eV in our tests of three dioxides.", "With spin–orbit coupling a gap in r²SCAN+U is usually too narrow, so it needn't be nearer the real one than the gap without.", "r²SCAN+U can choose the wrong magnetic order, or give one to a crystal that really has none."], "structure": {"cell": {"a": 5.736, "b": 8.764, "c": 5.49, "beta": 116.36}, "sites": [["Li", "4g", 0, 0.3455, 0], ["Fe", "4h", 0, 0.1793, 0.5], ["Np", "2a", 0, 0, 0], ["O", "4i", 0.2216, 0, 0.7819], ["O", "8j", 0.2163, 0.1765, 0.2473]], "relaxed_in": "r²SCAN+U (U = 2.5 eV on Fe)", "starting_structure": "a calculated one from the Alexandria database"}, "values": {"refractive_index_at_long_wavelengths": 2.34, "electronic_permittivity": 5.47, "refractive_index_at_589_nm": 2.43, "refractive_index_at_589_nm_by_polarisation": {"perpendicular to the bc plane": 2.11, "along c": 2.52, "along b": 2.66}, "birefringence_at_long_wavelengths": 0.266, "birefringence_at_589_nm": 0.553, "abbe_number": null, "onset_of_direct_absorption_at_1_per_μm_eV": 1.81, "onset_above_band_gap_eV": 0.06, "onset_of_direct_absorption_at_10_per_μm_eV": 1.88, "direct_absorption_at_589_nm_per_μm": 13, "efficiency_of_an_ideal_solar_cell_0.5_μm_thick_by_direct_absorption_percent": 25.2}, "ground_state": {"method": "r²SCAN+U", "program": "dft", "energy_above_hull_meV_per_atom": 133, "magnetic_order": "antiferromagnetic"}, "notes_on_the_results": {"notes": ["Every transition is moved up by 0.58 eV, which makes the least direct gap 1.77 eV, as in HSE06. That is also its band gap, to within 0.02 eV.", "The transition across r²SCAN+U's least direct gap is forbidden or nearly so: its Kane energy 2|p|²/m is under 0.01 eV. The first transition at that point whose mean Kane energy is 1 eV or more lies 2.49 eV higher.", "The polarisations' onsets lie close together: their spread, from where one reaches 1 per μm to where all do, is 0.05 eV.", "Up to 9 eV, the mean ε₂, smoothed by 0.1 eV, has 6 peaks, of which the lowest in energy and the most prominent are 2.4 at 2.0 eV, 5.1 at 4.1 eV, 4.1 at 6.8 eV and 4.2 at 8.6 eV.", "Light of 589 nm lies above the direct gap, so the index there is the real part of a complex one, which we haven't tested and which can change fast with the wavelength. The mean index doesn't rise from 656 nm to 486, where it is 2.87 and 2.20, so it has no Abbe number.", "Sunlight (AM1.5G) offers 20.9 mA/cm² above the band gap of 1.76 eV, of which a film 500 nm thick on a mirror, with no reflection at its front, absorbs 18.8. With only the radiative loss of a perfect absorber with that gap, a film's efficiency would be 25.2%."]}, "run_times": {"this_property": ["HSE06 single point, 2 runs (22 atoms, 32 k-points, spin-polarised): 3.9 to 4.5 min each on 16 vCPUs (Intel Xeon).", "PBEsol+U single point, 2 runs (22 atoms, 12 k-points, spin-polarised): 22 to 88 s each on 4 vCPUs (Intel Xeon).", "PBEsol+U search for the lowest filling of the orbitals (22 atoms, 12 k-points, spin-polarised, light settings): 3.0 min on 4 vCPUs (Intel Xeon).", "r²SCAN+U single point with independent-particle optics, 2 runs (22 atoms, 168 k-points, spin-polarised): 78 s (1 k-point for the optics, 72 empty bands) and 43 min (102 empty bands, k·p interpolation between the k-points) on 16 vCPUs.", "Together these used 14 vCPU-hours."]}}